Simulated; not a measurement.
{"formula": "Rb2La2TiS6", "space_group": "C2/m", "property": "effective masses", "method": {"name": "r²SCAN+rVV10 without spin–orbit coupling or phonons, as the bare bands' conductivity masses, averaged over each edge's carriers at 300 K", "program": "The DFT code and BoltzTraP2 26.3.1"}, "notes": ["A carrier's mass is the harmonic mean over directions.", "The distance to the next band is the least at one k-point, among the states within 0.1 eV of the edge.", "Coordinates of k are in the reciprocal axes of the conventional cell.", "The remaining notes are on the crystal's structure and ground state.", "The gap in r²SCAN+rVV10 is typically 20 to 30% too narrow, by our tests."], "caution": "Some of these results are doubtful; see the notes after them.", "values": {"electron_mass_mₑ": 3.6, "electron_masses_by_direction_mₑ": {"along b": 2.7, "at 11° from the normal to the bc plane": 3.2, "at 11° from c": 6.2}, "electron_density_of_states_mass_mₑ": 3.6, "effective_density_of_conduction_states_at_300_K_per_cm3": 1.7e+20, "conduction_bottom_at": "zone-boundary point k = (0, 1, 0)", "distance_to_the_next_conduction_band_eV": 0.03, "hole_mass_mₑ": 2.2, "hole_masses_by_direction_mₑ": {"along b": 1.2, "along a": 2.3, "normal to the ab plane": 14}, "hole_density_of_states_mass_mₑ": 3.5, "effective_density_of_valence_states_at_300_K_per_cm3": 1.7e+20, "valence_top_at": "Γ", "distance_to_the_next_valence_band_eV": 0.0}, "structure": {"cell": {"a": 7.063, "b": 11.981, "c": 8.046, "beta": 107.51}, "sites": [["Rb", "4g", 0, 0.1736, 0], ["La", "4h", 0, 0.3341, 0.5], ["Ti", "2c", 0, 0, 0.5], ["S", "4i", 0.2227, 0, 0.3141], ["S", "8j", 0.2118, 0.1472, 0.6875]], "relaxed_in": "r²SCAN+rVV10", "starting_structure": "a calculated one from the Alexandria database"}, "ground_state": {"method": "r²SCAN+rVV10", "program": "dft", "energy_above_hull_meV_per_atom": 106, "magnetic_order": "none"}, "notes_on_the_results": {"on_the_method": {"known_error": "We have no test on bands as narrow as its electrons', whose masses depend strongly on the functional, and whose real carriers often hop as small polarons, while in our tests the holes' masses of nine semiconductors were 13% off HSE06's."}}, "run_times": {"this_property": ["r²SCAN+rVV10 single point with band energies, 6 runs (11 atoms, 30 k-points): from 11 s (bands at 55 k-points) to 31 s (bands at 320 k-points) on 16 vCPUs (Intel Xeon), summing to 2.1 min.", "BoltzTraP2, band interpolation and Boltzmann transport (11 atoms, 8 bands, 660 irreducible k-points): 42 s on 4 vCPUs (AMD EPYC).", "Together these used 36 vCPU-minutes."]}}